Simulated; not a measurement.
{"formula": "Y3Cu4Zn4", "space_group": "Immm", "property": "plasma frequency and Fermi velocity", "method": {"name": "r²SCAN", "program": "The DFT code and BoltzTraP2 26.3.1", "known_error": "In our tests on 28 metals, its plasma frequencies missed the measured ones by 13% in the median and were mostly too high, most of all in the magnets Fe and FeSn, at 1.7 and 2.6 times the measured."}, "notes": ["BoltzTraP2 interpolated the bands from 1296 irreducible k-points. The sums over the Fermi surface are at 300 K, without spin–orbit coupling. The plasma frequency is Drude's, unscreened. All electrons are taken to have one mean free path λ, which isn't calculated. Correlations that make electrons heavier are left out."], "values": {"plasma_frequency_eV": 5.05, "rms_fermi_velocity_1e5_m_per_s": 5.38, "resistivity_times_mean_free_path_1e-16_ohm_m2": 11.0, "lowest_plasma_frequency_eV": 4.27, "highest_plasma_frequency_eV": 5.41, "resistivity_times_mean_free_path_along_best_axis_1e-16_ohm_m2": 9.39, "resistivity_times_mean_free_path_along_worst_axis_1e-16_ohm_m2": 17.0}, "structure": {"cell": {"a": 3.731, "b": 4.138, "c": 25.758}, "sites": [["Y", "2a", 0, 0, 0], ["Y", "4j", 0.5, 0, 0.352], ["Cu", "4i", 0, 0, 0.4526], ["Cu", "4j", 0.5, 0, 0.1911], ["Zn", "4i", 0, 0, 0.253], ["Zn", "4j", 0.5, 0, 0.0967]], "relaxed_in": "r²SCAN", "starting_structure": "a calculated one from the Alexandria database"}, "ground_state": {"method": "r²SCAN", "program": "dft", "energy_above_hull_meV_per_atom": 38, "magnetic_order": "none"}, "notes_on_the_results": {"notes": ["The plasma frequency is 5.41 eV along b, 5.39 along a and 4.27 along c, with a root mean square of 5.05. On their own k-mesh, these sums have 0.61 states per eV and atom at the Fermi level.", "The resistivity times λ is 9.39 × 10⁻¹⁶ Ω m² along b, 9.40 along a and 17.0 along c, with a harmonic mean of 11.0."]}, "run_times": {"this_property": ["r²SCAN single point with band energies, 8 runs (11 atoms, 256 k-points): from 11 s (bands at 86 k-points) to 28 s (bands at 648 k-points) on 16 vCPUs (AMD EPYC), summing to 2.9 min.", "BoltzTraP2, band interpolation and Boltzmann transport, 4 runs (11 atoms): from 7 s (11 bands, 86 irreducible k-points) to 16 s (12 bands, 1,296 irreducible k-points) on 4 vCPUs (AMD EPYC), summing to 39 s.", "Together these used 48 vCPU-minutes."]}}